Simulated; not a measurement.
{"formula": "ZnBeTe2", "space_group": "P-4m2", "property": "orbital make-up of the electronic states", "method": {"name": "r²SCAN+rVV10, with Löwdin's projections of the states", "program": "our DFT code", "known_error": "In our tests on 61 crystals, our DFT code and VASP agreed within 0.05 eV on a centre and 1 point on a share nine times in ten, but another choice of orbitals often changes a share by 10 to 60% of itself, and typically moves a centre by 0.1 eV, or by 0.3 for an early metal's d and 0.7 for a metal's p."}, "notes": ["Our DFT code projects the states on free atoms' orbitals, made orthogonal by Löwdin's method, and our own script averages over energy, so counts and shares are approximate.", "A shell's centre is the mean energy of the middle 80% of its filled states, over all its element's atoms, and its marks are the means around their 10% and 90% points. Its count includes its share of the bonds, so a formally empty shell has one too.", "In our tests against measurement (in arXiv:1505.05245 and arXiv:2007.11150), r²SCAN put the d states of Zn and Cd 1.6 to 3.2 eV too high.", "Energies are from the valence-band top, and states are counted down to −17 eV. A shell may have gaps between its marks, so its centre is a mean and needn't be a level. Weight in a distant band can pull a mark far out, and the centre too.", "The shares of the highest filled and the lowest empty state are means over any states that are degenerate with them. Those within 0.3 eV can differ, since a flatter band nearby can outweigh that state.", "These states are calculated without spin–orbit coupling, which would split Te 5p.", "The remaining notes are on the crystal's structure and ground state.", "The gap in r²SCAN+rVV10 is typically 20 to 30% too narrow, by our tests.", "With spin–orbit coupling a gap in r²SCAN+rVV10 is usually too narrow, so it needn't be nearer the real one than the gap without."], "caution": "Some of these results are doubtful; see the notes after them.", "values": {"filled_shells": {"Zn 3d": {"electrons_per_atom": 10.0, "centre_eV": -6.99, "lower_mark_eV": -7.1, "upper_mark_eV": -6.8}, "Te 5s": {"electrons_per_atom": 1.6, "centre_eV": -11.31, "lower_mark_eV": -12.0, "upper_mark_eV": -8.4}, "Te 5p": {"electrons_per_atom": 4.6, "centre_eV": -2.73, "lower_mark_eV": -5.2, "upper_mark_eV": -0.9}}, "shares_within_0.3_eV_of_the_valence_band_top_percent": {"Te 5p": 91, "Zn 3d": 3, "the rest": 6}, "shares_within_0.3_eV_of_the_conduction_band_bottom_percent": {"Te 5p": 28, "Te 5s": 1, "the rest": 70}, "shares_of_the_highest_filled_state_percent": {"Te 5p": 93, "Zn 3d": 3, "the rest": 5}, "shares_of_the_lowest_empty_state_percent": {"Te 5p": 32, "the rest": 68}}, "structure": {"cell": {"a": 4.132, "c": 5.899}, "sites": [["Zn", "1a", 0, 0, 0], ["Be", "1c", 0.5, 0.5, 0.5], ["Te", "2g", 0, 0.5, 0.2703]], "relaxed_in": "r²SCAN+rVV10", "starting_structure": "a calculated one, made by putting other elements into a structure from the Materials Project or the Crystallography Open Database and relaxing it with the learned potential PET-OMat"}, "ground_state": {"method": "r²SCAN+rVV10", "program": "our DFT code", "energy_above_hull_meV_per_atom": 18, "magnetic_order": "none"}, "notes_on_the_results": {"notes": ["The rest of the states lies in shells that aren't named, such as most elements' outer s, or in no orbital, as between the atoms. At the conduction-band bottom it is so large that the named shells are a poor description. Most metals' empty p shells aren't projected on, so their neighbours' counts and shares take in part of that weight."]}, "run_times": {"this_property": ["Our DFT code, r²SCAN+rVV10 single point with density of states (4 atoms, 180 k-points, 1,960-point k-mesh for the density of states): 25 s on 4 vCPUs (AMD EPYC)."]}}